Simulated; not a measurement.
{"formula": "Si2SeS3", "space_group": "Cm", "property": "point defect", "of": {"defect": "N on Se's site"}, "method": {"name": "r²SCAN+rVV10 supercell at one k-point, searched from several starting structures in PBEsol, corrected for its size, and set against HSE06's band edges", "program": "VASP 6.6.1, with our DFT code for the band edges and the permittivity, and pydefect 0.10.1 for the correction", "known_error": "Twenty-four acceptors' levels were 0.26 eV from measured ones on average, and mostly too deep; formation energies were 0.5 eV off for Schottky and Frenkel pairs, nearly all in halides, and a like calculation of neutral oxygen vacancies was 0.8 eV off."}, "notes": ["Charges from +1 to −1 were calculated, in a supercell of 48 atoms whose images lie 11.2 Å apart. There, at one mean-value k-point, away from Γ, VASP relaxed eight defect structures with PBEsol, and then, with r²SCAN+rVV10, the best at each charge that the defect held. A relaxation stops, often at its first step in the second functional, once it is predicted to gain under 4 meV more in the first or 8 meV in the second, and that gain is counted. One that runs out of steps may have up to 50 meV left. The size correction (after Kumagai and Oba) uses a static permittivity of 3.7 to 8.0 by axis.", "N₂ is taken as no richer than at 1000 K and 1 bar, and all else is at 0 K.", "The remaining notes are on the crystal's structure and ground state.", "The gap in r²SCAN+rVV10 is typically 20 to 30% too narrow, by our tests."], "caution": "Some of these results are doubtful; see the notes after them.", "structure": {"cell": {"a": 11.173, "b": 5.597, "c": 5.618, "beta": 119.97}, "sites": [["Si", "4b", 0, 0.2472, 0], ["Se", "2a", 0.3722, 0, 0.6461], ["S", "2a", 0.1181, 0, 0.9115], ["S", "2a", 0.6164, 0, 0.3186], ["S", "2a", 0.8865, 0, 0.1012]], "relaxed_in": "r²SCAN+rVV10", "starting_structure": "a calculated one from the Open Quantum Materials Database"}, "values": {"host_band_gap_eV": 3.49, "stable_charges": [0, -1], "transition_levels": [{"charges": "0/-1", "above_valence_band_eV": 1.05, "below_conduction_band_eV": 2.44}], "formation_energy_with_fermi_level_at_valence_band_top_eV": {"+1": 3.9, "0": 3.05, "-1": 4.1}, "formation_energy_with_fermi_level_in_mid_gap_eV": 2.35, "growth_for_these_energies": {"favours_the_defect": "most", "chemical_potentials_from_elements_at_0_K_eV": {"N": -1.22, "Se": 0.0}, "in_equilibrium_with": ["the phases into which the crystal would decompose, in its place", "elemental Se", "solid SiSe₂ (structure by analogy)", "solid Si₃N₄ from the Materials Project"]}, "unpaired_electrons": {"0": 1, "-1": 0}, "capture_of_a_carrier": {"charge_before": 0, "captures": "electron", "zero_phonon_line_eV": 2.44, "relaxation_energy_eV": 0.24, "mean_phonon_energy_meV": 74, "huang_rhys_factor": 3.3, "classical_barrier_to_nonradiative_capture_eV": 5.0, "emission_peak_if_radiative_eV": 2.2, "emission_width_at_300_K_eV": 0.33}}, "ground_state": {"method": "r²SCAN+rVV10", "program": "our DFT code", "energy_above_hull_meV_per_atom": 13, "magnetic_order": "none"}, "notes_on_the_results": {"notes": ["Aligned by the mean electrostatic potential, HSE06's valence-band top lies 0.41 eV below r²SCAN+rVV10's, and its conduction-band bottom 0.29 eV above r²SCAN+rVV10's, whose gap is 2.79 eV with the supercell's settings. Unless it is said below, a deep level stays put while those edges move, so its depth changes by that edge's shift.", "At a charge of −1, it has 2 Si at 1.68 Å, where Se had 2 Si at 2.27 Å, and lies 0.7 Å off the site. At a charge of 0, with one unpaired electron and 48% of the atoms' spin on one N, it has 2 Si at 1.71 Å, where Se had 2 Si at 2.27 Å, and lies 0.7 Å off the site.", "These energies put the crystal 13 meV per atom above its competing phases of other formulas, which is within the functional's error, so it is taken as level with them, which narrows the chemical potentials' range or fixes them.", "At a charge of 0 the defect can capture an electron from the conduction-band bottom, which frees 2.44 eV. The atoms then move, by 1.0 amu^½ Å in mass-weighted distance, and give 0.24 eV to phonons, so the emission peaks at 2.20 eV. Of that relaxation, 0.09 eV is the correction for the cell's size, mostly for the ions' polarisation beyond it. The motion and its forces are only those within the cell. By the forces that set off that motion, the phonons' mean energy is 74 meV, and so the Huang–Rhys factor is 3.3. That makes the band 0.32 eV wide at half its height in the cold, and 0.33 eV at 300 K. The two states' parabolas cross 5.0 eV up, which is the classical barrier to capture without light. Any error in HSE06's gap passes into these energies. Stiff modes rule the phonons' mean energy, so the Huang–Rhys factor is a lower bound. In our tests in GaN, this method's emission peaks were 0.15 to 0.9 eV too low.", "At a charge of +1, where it isn't stable, the last carriers may be the band's own, which only so small a cell holds near the defect. Only the nearest neighbours are listed, so longer bonds may be left out. HSE06 often makes so wide a gap too narrow, by a few tenths of an eV or, in the widest, by over 2 eV, so levels may lie further from one edge or both than is given, and one just inside the true gap may be missed. The edges' error also passes into the formation energies of charged states, and of those with a shallow or localised carrier."]}, "run_times": {"this_property": ["Our DFT code, r²SCAN single point, 2 runs (6 atoms): 8 s (4×4×4 k-mesh) and 14 s (245 k-points) on 4 vCPUs (AMD EPYC).", "Our DFT code, r²SCAN single point with band energies, 4 runs (6 atoms): from 8 s (4×4×4 k-mesh, bands at 10 k-points) to 18 s (4×4×4 k-mesh, bands at 132 k-points) on 4 vCPUs (AMD EPYC), summing to 46 s.", "Our DFT code, HSE06 single point with band energies (6 atoms, 4×4×4 k-mesh, bands at 2 k-points): 34 s on 16 vCPUs (AMD EPYC).", "Our DFT code, r²SCAN DFPT Γ-point phonons, permittivity and Born charges with their ground state (6 atoms, 4×4×4 k-mesh, further k-points of its own for the field's response): 16 s on 16 vCPUs (AMD EPYC).", "pydefect, finite-size charge corrections, 10 runs: 2 to 3 s each on 4 vCPUs, summing to 22 s.", "Its runs, timed or not, include those on the perfect crystal, and any on an element, but not those behind its hull of competing phases."]}}